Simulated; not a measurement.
{"formula": "Fr2AmF8", "space_group": "I4/mmm", "property": "orbital make-up of the electronic states", "method": {"name": "r²SCAN, with Löwdin's projections of the states", "program": "our DFT code", "known_error": "In our tests on 61 crystals, our DFT code and VASP agreed within 0.05 eV on a centre and 1 point on a share nine times in ten, but another choice of orbitals often changes a share by 10 to 60% of itself, and typically moves a centre by 0.1 eV, or by 0.3 for an early metal's d and 0.7 for a metal's p."}, "notes": ["Our DFT code projects the states on free atoms' orbitals, made orthogonal by Löwdin's method, and our own script averages over energy, so counts and shares are approximate.", "A shell's centre is the mean energy of the middle 80% of its filled states, over all its element's atoms, and its marks are the means around their 10% and 90% points. Its count includes its share of the bonds, so a formally empty shell has one too.", "What a shell has below the lowest energy that is counted, as in the 2s bands of N, O and F, is left out, so its count can be short.", "Energies are from the valence-band top, and states are counted down to −12 eV. A shell may have gaps between its marks, so its centre is a mean and needn't be a level. Weight in a distant band can pull a mark far out, and the centre too.", "In reality the 5f states of Am are much changed by spin–orbit coupling and by correlation, which are left out, so their figures are only a rough guide.", "The shares of the highest filled and the lowest empty state are means over any states that are degenerate with them. Those within 0.3 eV can differ, since a flatter band nearby can outweigh that state.", "The rest of the states lies in shells that aren't named, such as most elements' outer s, or in no orbital, as between the atoms. Most metals' empty p shells aren't projected on, so their neighbours' counts and shares take in part of that weight.", "The d shell of Am is wide enough to take in part of the neighbours' states, so its weight in the filled states can be too high.", "The remaining notes are on the crystal's structure and ground state.", "Nearly all the compounds of Am and Fr from which the hull is built are copies of like elements' compounds, so a missing competing phase is likelier than usual.", "A partly filled 5f shell has several states in r²SCAN, and a calculation can end in one that is up to 0.1 eV per atom above the lowest, with another gap and another ranking of the magnetic orders. In our tests against measurement, r²SCAN bound trivalent americium too weakly, by about 0.8 eV for each Am atom, and tetravalent by 0.4. So it can make americium divalent where it really isn't.", "The ground state's moments on americium are the spins alone, without the orbital moments that spin–orbit coupling brings. In trivalent americium, the usual kind, the orbital moment cancels the spin, so americium may really have no moment.", "r²SCAN puts the filled 5f levels of americium too high and the empty ones too low, so the real gap may be much wider than r²SCAN's, as it was by 1.5 to 2 eV in our tests of three dioxides.", "r²SCAN can choose the wrong magnetic order, or give one to a crystal that really has none."], "caution": "The crystal's structure or ground state is in some doubt; see the notes after the results.", "structure": {"cell": {"a": 7.215, "c": 11.19}, "sites": [["Fr", "4d", 0, 0.5, 0.25], ["Am", "2a", 0, 0, 0], ["F", "16m", 0.1693, 0.1693, 0.1091]], "relaxed_in": "r²SCAN", "starting_structure": "a guess, made by putting other elements into another crystal's structure, with its cell estimated from like compounds, by learned potentials and a fit to DFT's volumes"}, "values": {"filled_shells": {"Am 6d": {"electrons_per_atom": 1.1, "centre_eV": -2.87, "lower_mark_eV": -3.7, "upper_mark_eV": -2.2}, "Am 5f": {"electrons_per_atom": 5.4, "centre_eV": -1.47, "lower_mark_eV": -2.8, "upper_mark_eV": -0.2}, "F 2p": {"electrons_per_atom": 5.4, "centre_eV": -1.47, "lower_mark_eV": -3.1, "upper_mark_eV": -0.2}}, "shares_within_0.3_eV_of_the_valence_band_top_percent": {"F 2p": 77, "Am 5f": 20, "the rest": 3}, "shares_within_0.3_eV_of_the_conduction_band_bottom_percent": {"Am 5f": 59, "F 2p": 37, "the rest": 4}, "shares_of_the_highest_filled_state_percent": {"F 2p": 77, "Am 5f": 16, "the rest": 7}, "shares_of_the_lowest_empty_state_percent": {"Am 5f": 63, "F 2p": 32, "the rest": 5}, "other_spins_edge_below_the_valence_band_top_eV": 0.11, "other_spins_edge_above_the_conduction_band_bottom_eV": 1.46, "top_and_bottom_have_opposite_spins": false}, "ground_state": {"method": "r²SCAN", "program": "our DFT code", "energy_above_hull_meV_per_atom": 28, "magnetic_order": "ferromagnetic", "kind_of_order_is_decided_in_this_method": false}, "notes_on_the_results": {"notes": ["The remaining notes are on the crystal's structure and ground state.", "The magnetic order is undecided, since the lowest states are too close to rank with confidence. The spins lie 7.2 Å or more apart and hardly couple, so they would be paramagnetic at all but the lowest temperatures.", "The gap depends on the order: in r²SCAN and on the same k-points, another state, with opposed spins and no net moment, has a gap that is 0.10 eV wider."]}, "run_times": {"this_property": ["Our DFT code, r²SCAN single point with density of states (11 atoms, 5×5×5 k-mesh, 10×10×10 k-mesh for the density of states, spin-polarised): 34 s on 16 vCPUs (Intel Xeon)."]}}